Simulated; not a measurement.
{"formula": "Mn2AuS4", "space_group": "Fd-3m", "property": "magnetic moments under pressure", "method": {"name": "r²SCAN, from cells of slightly less and more volume with the shape and atoms relaxed, at 0 K", "program": "dft", "known_error": "In our tests of r²SCAN on three strongly magnetic metals, the net moment's fall with pressure was within 12% of the measured one in two of them, but three times too small in YFe₂, and in 29 crystals whose d ln m/d ln V was 1 or more, another meta-GGA found no magnetic order in half, and typically differed by a factor of two in the rest."}, "notes": ["The values leave out spin–orbit coupling.", "The remaining notes are on the crystal's structure and ground state.", "Without a U, r²SCAN can turn an insulating sulfide or selenide with moments into a metal, as r²SCAN did GaV₄S₈ in our tests, though most such metals had no gap in HSE06 either.", "r²SCAN can give a metal moments that are too large, or that the real one lacks, and can choose the wrong order."], "values": {"log_moment_slope_with_log_volume": 0.84, "hydrostatic_bulk_modulus_GPa": 86.3}, "structure": {"origin_choice": 2, "cell": {"a": 10.167}, "sites": [["Mn", "16c", 0, 0, 0], ["Au", "8b", 0.375, 0.375, 0.375], ["S", "32e", 0.2375, 0.2375, 0.2375]], "relaxed_in": "r²SCAN", "starting_structure": "a calculated one from the Alexandria database"}, "ground_state": {"method": "r²SCAN", "program": "dft", "energy_above_hull_meV_per_atom": 47, "magnetic_order": "ferromagnetic"}, "notes_on_the_results": {"notes": ["With 2% less and more volume (steps of 0.02 in ln V), and the shape and atoms relaxed, in the same magnetic order, the pressure changes by +1.81 and −1.64 GPa, which is a bulk modulus of 86.3 GPa.", "The integral of the spin density's size, which is 1.21 μB per atom, changes by −1.69% when squeezed and by +1.69% when stretched, so d ln m/d ln V is 0.84. The net moment changes by −0.001 and +0.002 μB per formula unit."]}, "run_times": {"this_property": ["r²SCAN relaxation in a fixed cell, 3 runs (14 atoms, 7×7×7 k-mesh, spin-polarised): from 6 s (1 step) to 17 s (2 steps) on 16 vCPUs, summing to 39 s."]}}